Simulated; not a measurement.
{"formula": "ZnRhF6", "space_group": "R-3", "property": "surface energy and band edges", "of": {"face": "(0 0 0 1)", "terminations": ["3 F, with Rh at 1.12 Å beneath it as cut", "Zn, with 3 F at 1.16 Å beneath it as cut"]}, "method": {"name": "r²SCAN on a slab, with HSE06 for the band edges that are marked so", "program": "dft", "known_error": "Magnets with a gap are untested, and on ten faces of other crystals ionisation energies were on average 0.8 eV too low in r²SCAN and 0.4 eV off in HSE06, and up to 1.7 and 1.1 too low."}, "notes": ["The slab was started in the crystal's magnetic order, and no other was tried at the face.", "The band edges given are the crystal's own.", "The surface stress is rough: in our test on one face of a metal, it went from 0.8 to 1.9 N/m with the mesh and the thickness.", "The moments are sizes, for each element's outermost atoms, however deep those lie. Each is within a sphere whose radius is about 0.4 of its atom's shortest bond, so a change in that bond at the face changes the value by that alone.", "The cut breaks 14.0 Zn–F (2.02 Å) bonds per nm², for the two new faces together.", "The slab's two sides differ, so its energy and stress are their means, and any pair of numbers is in the order of the terminations.", "The slab's atoms weren't shaken in DFT, so any distortion that orders the orbitals at the face may have been missed. In our tests with a U on six faces whose ions have a choice of orbitals, shaking lowered two surface energies, by 12 and 23%.", "The slab is bare and stoichiometric. A learned potential (PET-OMat) chose its cut and starting positions, from which r²SCAN relaxed it, with its middle held. A reconstruction may have been missed.", "The remaining notes are on the crystal's structure and ground state.", "r²SCAN can choose the wrong magnetic order, or give one to a crystal that really has none."], "caution": "Some of these results are doubtful; see the notes after them.", "values": {"mean_surface_energy_J_per_m2": 0.62, "ionisation_energy_eV": [9.12, 8.53], "electron_affinity_eV": [8.76, 8.17], "ionisation_energy_hse06_eV": [10.26, 10.97], "electron_affinity_hse06_eV": [8.06, 8.78], "work_function_eV": [8.92, 8.33], "mean_tensile_surface_stress_averaged_over_directions_N_per_m": -1.5, "outer_atoms_move_out_from_slab_middle_A": [{"F": -0.07}, {"Zn": -2.04}], "moment_within_spheres_of_topmost_atoms_μB": [{"Rh": 0.93}, {"Rh": 0.05}], "their_moment_within_spheres_in_the_crystal_μB": [{"Rh": 0.58}, {"Rh": 0.58}]}, "structure": {"cell": {"a": 4.978, "c": 13.664}, "sites": [["Zn", "3a", 0, 0, 0], ["Rh", "3b", 0, 0, 0.5], ["F", "18f", 0.0118, 0.3628, 0.2486]], "relaxed_in": "r²SCAN", "starting_structure": "a calculated one from the Materials Project", "slab": {"atoms": 40, "thickness_A": 22.8, "surface_cell": {"a": 4.98, "b": 4.98, "gamma": 120.0}}}, "ground_state": {"method": "r²SCAN", "program": "dft", "energy_above_hull_meV_per_atom": 0, "magnetic_order": "ferromagnetic", "kind_of_order_is_decided_in_this_method": false}, "notes_on_the_results": {"notes": ["Relaxing forms new Zn–F bonds of 2.11 Å in place of severed ones.", "It moves Zn atoms by up to 2.0 Å, so the values are of a face that has rearranged, and may no longer end as it was cut.", "The slab has no gap. That may be because its faces have states of their own or charge passes between them, but also because its d or f electrons have filled other orbitals than in the crystal, so all its values are doubtful.", "HSE06 was run on a mesh that is coarse for a slab with no gap, so its band edges are less sure.", "HSE06 changes the step in potential across the face by 1.1 eV, far more than usual, so its band edges are less sure.", "Another cut of this face gives 0.47 J/m².", "The remaining notes are on the crystal's structure and ground state.", "The magnetic order is undecided, since the lowest states are too close to rank with confidence.", "The gap depends on the order: in r²SCAN and on the same k-points, another state, with opposed spins and no net moment, has a gap that is 0.06 eV wider.", "Without a U, the gap in r²SCAN of a compound with moments on an open d shell can be several times too narrow.", "The ground state leaves out spin–orbit coupling, which is strong on Rh, and can change or remove the moments, and with them the order and any gap."]}, "run_times": {"this_property": ["The learned potential PET-OMat, first guess at the structure, which DFT may not use (8 atoms): 10 s on 4 vCPUs (Intel Xeon).", "The learned potential PET-OMat, screening and relaxations of candidate slabs, 3 runs (at most 96 atoms): from 91 s (1 face) to 8.9 min (14 faces) on 16 vCPUs, summing to 13 min.", "r²SCAN relaxation in a fixed cell, 14 runs (spin-polarised, cell with vacuum): from 24 s (24 atoms, 25 k-points, 7 steps) to 6.3 min (80 atoms, 40 k-points, 5 steps) on 16 vCPUs, summing to 32 min.", "r²SCAN single point, 22 runs (spin-polarised): from 13 s (24 atoms, 25 k-points, cell with vacuum) to 11 min (80 atoms, 77 k-points, cell with vacuum) on 16 vCPUs (AMD EPYC), summing to 66 min.", "r²SCAN single point, 2 runs (8 atoms, spin-polarised): 18 s (288 k-points) and 21 s (324 k-points) on 4 vCPUs (AMD EPYC).", "r²SCAN single point with band energies, 3 runs (spin-polarised, cell with vacuum): from 3.7 min (40 atoms, 121 k-points, bands at 38 k-points) to 10 min (80 atoms, 77 k-points, bands at 29 k-points) on 16 vCPUs, summing to 24 min.", "r²SCAN single point with band energies, 2 runs (8 atoms, bands at 1 k-point, spin-polarised): 8 s (81 k-points) and 10 s (6×6×6 k-mesh) on 4 vCPUs (AMD EPYC).", "HSE06 single point with band energies (8 atoms, 81 k-points, bands at 2 k-points, spin-polarised): 33 s on 16 vCPUs (AMD EPYC).", "HSE06 single point, 3 runs (spin-polarised, cell with vacuum): from 37 min (24 atoms, 20 k-points) to 3.2 h (48 atoms, 12 k-points) on 16 vCPUs (AMD EPYC), summing to 5.3 h.", "HSE06 single point, unfinished (48 atoms, 15 k-points, spin-polarised, cell with vacuum): 5.6 h on 16 vCPUs (AMD EPYC).", "Together these used 211 vCPU-hours.", "These runs were for 5 cuts of its faces together."]}}